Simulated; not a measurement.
{"formula": "RbTlCaCl6", "space_group": "P312", "property": "relaxed structure and formation energy", "method": {"name": "r²SCAN+rVV10", "program": "dft"}, "notes": ["A learned potential took the relaxation's first steps, and DFT finished it. No distortion of lower symmetry was looked for, except any that an order of spins or orbitals brings, so the crystal may be unstable against one.", "The values with spin–orbit coupling rest on a further run, with no atom moved. All the others leave it out.", "The hull is built from a list of measured and predicted phases of these elements, in the same method. Most of those were relaxed by a learned potential and then loosely by DFT, which in a few left the potential's cell as it was.", "Without spin–orbit coupling, which lowers free atoms of Tl, Pb, Bi and Po, the cohesive energy is too high.", "The formation energy is relative to bcc Rb, hcp Tl, fcc Ca and Cl₂ molecules.", "Our list of phases has no other structure of this formula, so none was compared.", "The gap of a halide in r²SCAN+rVV10 is typically 25 to 35% too narrow, by our tests."], "structure": {"cell": {"a": 6.955, "c": 6.903}, "sites": [["Rb", "1a", 0, 0, 0], ["Tl", "1d", "1/3", "2/3", 0.5], ["Ca", "1f", "2/3", "1/3", 0.5], ["Cl", "6l", 0.0132, 0.3805, 0.2794]], "relaxed_in": "r²SCAN+rVV10", "before_relaxation": {"source": "a calculated one from the Alexandria database", "space_group": "P312", "cell": {"a": 7.048, "c": 7.262}, "sites": [["Rb", "1a", 0, 0, 0], ["Tl", "1d", "1/3", "2/3", 0.5], ["Ca", "1f", "2/3", "1/3", 0.5], ["Cl", "6l", 0.0121, 0.379, 0.2887]]}}, "values": {"formation_energy_eV_per_atom": -1.873, "energy_above_hull_meV_per_atom": 27, "cohesive_energy_eV_per_atom": 3.35, "band_gap_eV": 2.94, "gap_is_direct": false, "least_direct_gap_eV": 2.96, "density_g_per_cm3": 3.12, "volume_Å3_per_atom": 32.13, "magnetic_order": "none", "formation_energy_with_spin_orbit_eV_per_atom": -1.863, "band_gap_with_spin_orbit_eV": 2.93, "least_direct_gap_with_spin_orbit_eV": 2.96, "dimensions_of_bonding": 3, "is_polar": false, "nearest_neighbours_Å": {"Tl–Cl": 2.61, "Ca–Cl": 2.73, "Rb–Cl": 3.24}, "neighbours": {"Rb": "6 Cl at 3.24 Å [RbCl₆ octahedron]", "Tl": "6 Cl at 2.61 Å [TlCl₆ octahedron, angles 85 to 97°]", "Ca": "6 Cl at 2.73 Å [CaCl₆ octahedron, angles 80 to 97°]", "Cl": "1 Tl at 2.61 Å, 1 Ca at 2.73 Å and 1 Rb at 3.24 Å"}, "lowest_mixture_of_other_formulas": [{"formula": "Rb3Tl2Cl9", "space_group": "R-3c", "share_of_atoms": 0.518, "formation_energy_eV_per_atom": -1.59, "structure_is_by_analogy": true}, {"formula": "CaCl2", "space_group": "Pbca", "share_of_atoms": 0.333, "formation_energy_eV_per_atom": -2.808, "structure_is_by_analogy": true}, {"formula": "TlCl3", "space_group": "C2/m", "share_of_atoms": 0.148, "formation_energy_eV_per_atom": -0.939, "structure_is_from": "the Materials Project"}], "energy_above_that_mixture_meV_per_atom": 27}, "notes_on_the_results": {"notes": ["Through its 6 Cl, Tl shares edges with 3 Ca. Through its 6 Cl, Ca shares edges with 3 Tl. That count leaves out Rb.", "The CaCl₂ in the mixture lies 10 meV per atom below a measured form, which is in space group Pnnm (COD 1011280).", "No moments survive from a start with parallel spins.", "The band gap is indirect, from a point near k = (0, 0, 0.39) to Γ. The least direct gap lies at Γ. Here k is in the reciprocal axes of the conventional cell."], "on_the_method": {"known_error": "On compounds with a large volume per atom in our tests, it missed measured formation enthalpies by 0.06 eV per atom and volumes by 1.7% on average. Its competing phases and elements may have used any of our builds. Put on one zero, their energies agreed within 0.13 meV per atom in nine of ten, but about one magnetic run in fifty ended in another state."}}, "run_times": {"relaxation_and_ground_state": ["The learned potential PET-MAD, first guess at the structure, which DFT may not use (9 atoms): 14 s on 4 vCPUs (Intel Xeon).", "r²SCAN+rVV10 single point, 3 runs (9 atoms): from 5 s (3×3×3 k-mesh) to 20 s (48 k-points, spin-polarised) on 4 vCPUs, summing to 34 s.", "r²SCAN+rVV10 relaxation, 2 runs (9 atoms): 9 s (4×4×4 k-mesh, 2 steps) and 15 s (48 k-points, 7 steps) on 4 vCPUs (AMD EPYC).", "r²SCAN+rVV10 single point with band energies, 2 runs (9 atoms, 4×4×4 k-mesh): 11 s (bands at 21 k-points) and 14 s (bands at 34 k-points) on 4 vCPUs (AMD EPYC).", "r²SCAN+rVV10+SOC single point with band energies (9 atoms, 3×3×3 k-mesh, bands at 11 k-points): 18 s on 16 vCPUs (Intel Xeon).", "Together these used 11 vCPU-minutes."]}}